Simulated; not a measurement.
{"formula": "Y2Pd2Al", "space_group": "C2/c", "property": "Bader charges", "method": {"name": "r²SCAN, with Bader's analysis of the density", "program": "our DFT code", "known_error": "In our tests on over 100 crystals, our DFT code's and VASP's mean charges of an element differed by 0.01 e in the median, and by about 0.3 e at most, in perchlorates, where our DFT code's match a calculation with all the electrons."}, "notes": ["A Bader charge is not an oxidation state: in a salt it's usually smaller, and in an alloy it also counts how the atoms share the space.", "Our own script averages the atoms' charges, and gives any maximum of the density on a bond between two like atoms of a non-metal or metalloid to those atoms.", "Electrons between the atoms, as in an electride, count as an atom's unless the density has a maximum there."], "caution": "The crystal's structure or ground state is in some doubt; see the notes after the results.", "values": {"mean_charges_e": {"Y": 1.62, "Pd": -1.86, "Al": 0.47}, "mean_basin_volumes_Å3": {"Y": 16.5, "Pd": 27.0, "Al": 17.3}}, "structure": {"cell": {"a": 9.816, "b": 5.543, "c": 7.911, "beta": 104.38}, "sites": [["Y", "8f", 0.1498, 0.1454, 0.1499], ["Pd", "8f", 0.129, 0.3673, 0.5], ["Al", "4e", 0, 0.6564, 0.25]], "relaxed_in": "r²SCAN", "starting_structure": "a calculated one from the Alexandria database"}, "ground_state": {"method": "r²SCAN", "program": "our DFT code", "energy_above_hull_meV_per_atom": 24, "magnetic_order": "none"}, "notes_on_the_results": {"notes": ["The remaining notes are on the crystal's structure and ground state.", "Learned potentials relaxed some other structures of this formula and put them higher, and DFT didn't calculate them, so one may still be lower."]}, "run_times": {"this_property": ["Our DFT code, r²SCAN single point with Bader charges (10 atoms, 405 k-points): 12 s on 16 vCPUs (AMD EPYC)."]}}